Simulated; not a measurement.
{"formula": "LiCa2Pd3", "space_group": "R-3m", "property": "Bader charges", "method": {"name": "r²SCAN, with Bader's analysis of the density", "program": "our DFT code", "known_error": "In our tests on over 100 crystals, our DFT code's and VASP's mean charges of an element differed by 0.01 e in the median, and by about 0.3 e at most, in perchlorates, where our DFT code's match a calculation with all the electrons."}, "notes": ["A Bader charge is not an oxidation state: in a salt it's usually smaller, and in an alloy it also counts how the atoms share the space.", "Our own script averages the atoms' charges, and gives any maximum of the density on a bond between two like atoms of a non-metal or metalloid to those atoms.", "Electrons between the atoms, as in an electride, count as an atom's unless the density has a maximum there."], "values": {"mean_charges_e": {"Li": 0.84, "Ca": 1.31, "Pd": -1.16}, "mean_basin_volumes_Å3": {"Li": 3.3, "Ca": 14.1, "Pd": 26.7}}, "structure": {"cell": {"a": 5.586, "c": 12.399}, "sites": [["Li", "3a", 0, 0, 0], ["Ca", "6c", 0, 0, 0.374], ["Pd", "9d", 0.5, 0, 0.5]], "relaxed_in": "r²SCAN", "starting_structure": "a calculated one from the Alexandria database"}, "ground_state": {"method": "r²SCAN", "program": "our DFT code", "energy_above_hull_meV_per_atom": 0, "magnetic_order": "none"}, "run_times": {"this_property": ["Our DFT code, r²SCAN single point with Bader charges (6 atoms, 784 k-points): 19 s on 4 vCPUs (Intel Xeon)."]}}